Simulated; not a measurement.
{"formula": "BaCeAuSe3", "space_group": "Cmcm", "property": "magnetic ground state among collinear orders", "method": {"name": "r²SCAN+rVV10", "program": "dft", "known_error": "On compounds of Ce, Yb and the actinides in our tests, it told rightly whether a magnet has a net moment or is an antiferromagnet in 29 of 41, and gave moments to 30 of 43 that have no magnetic order. Its competing phases and elements may have used any of our builds. Put on one zero, their energies agreed within 0.13 meV per atom in nine of ten, but about one magnetic run in fifty ended in another state."}, "notes": ["The moments are spins alone, and a site's is that within a sphere whose radius is about 0.4 of its atom's shortest bond.", "The values with spin–orbit coupling rest on a further run, with no atom moved and the spins started along c. All the others leave it out. A small change in Ce's spin doesn't show that the coupling matters little.", "r²SCAN leaves the 4f electron of trivalent Ce at the Fermi level, which can make an insulator a metal. A partly filled 4f shell has several states in r²SCAN, and a calculation can end in one that is up to 0.1 eV per atom above the lowest.", "The moment on Ce is the spin alone, without the orbital moment, which opposes the spin and is usually larger."], "caution": "Some of these results are doubtful; see the notes after them.", "values": {"magnetic_order": "antiferromagnetic", "kind_of_order_is_decided_in_this_method": false, "net_moment_μB_per_formula_unit": 0.0, "site_moments_μB": {"Ce": [1.02, -1.02]}, "with_spin_orbit": {"sizes_of_spin_moments_μB": {"Ce": 1.01}}, "without_it_on_the_same_k_points": {"sizes_of_spin_moments_μB": {"Ce": 1.02}}, "list_of_orders": [{"order": "the ground state's order (spins opposed in all of the Ce–Ce pairs at 4.29 Å, all at 5.46 Å and half at 7.42 Å)", "energy_meV_per_magnetic_atom": -166}, {"order": "spins opposed in all of the Ce–Ce pairs at 4.29 Å, half at 5.46 Å and half at 7.42 Å", "energy_meV_per_magnetic_atom": -166}, {"order": "spins opposed in all of the Ce–Ce pairs at 4.29 Å, none at 5.46 Å and half at 7.42 Å", "energy_meV_per_magnetic_atom": -166}, {"order": "parallel spins", "energy_meV_per_magnetic_atom": 0}]}, "structure": {"cell": {"a": 4.314, "b": 14.122, "c": 10.953}, "sites": [["Ba", "4c", 0, 0.2495, 0.25], ["Ce", "4a", 0, 0, 0], ["Au", "4c", 0, 0.5342, 0.25], ["Se", "4c", 0, 0.9201, 0.25], ["Se", "8f", 0, 0.3579, 0.5574]], "relaxed_in": "r²SCAN+rVV10", "starting_structure": "a calculated one from the Open Quantum Materials Database"}, "ground_state": {"method": "r²SCAN+rVV10", "program": "dft", "energy_above_hull_meV_per_atom": 0}, "notes_on_the_results": {"notes": ["By their coarse meshes of k-points, the list's energies can be several meV off.", "The magnetic order is undecided, since the states that were compared may fill their orbitals differently. The values are for the one that ends lowest. Spins are opposed in all of the Ce–Ce pairs at 4.31 Å and in all at 5.48 Å. The spins form alternating (112) layers, 3.3 Å apart.", "This is the lowest state found from ten collinear starts. The list's distances and energies, per Ce, are from rougher runs with fewer k-points, on the structure relaxed from parallel spins. With the two compared states relaxed and with the full k-points, this state lies 169 meV per Ce below parallel spins. The list leaves out further states, from +82 up.", "In our runs on such 4f spins, the parallel order and the best opposed one mostly lie within a few meV, so a difference this large probably comes from another filling of the 4f orbitals. So the order is in doubt.", "Beside the open 4f shell of trivalent Ce, the gap in r²SCAN+rVV10 usually opens at the 4f levels, and one of this size was typically a third of HSE06's in our tests."]}}